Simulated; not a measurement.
{"formula": "TiNiIrZn", "space_group": "I-4m2", "property": "electron–phonon coupling and superconductivity", "method": {"name": "Harmonic phonons and their coupling to the electrons by linear response in r²SCAN, without spin–orbit coupling, and then the isotropic Eliashberg equations, with an assumed μ* of 0.13, the conventional value (arXiv:cond-mat/9604124), which we take at the phonons' root mean square energy", "program": "dft", "known_error": "In our tests on 39 superconductors it gave 0.3 to 5.5 times the measured transition temperature, and typically 1.3 times, on 20 its λ was typically 1.5 times the value inferred from experiment, and a few metals that hardly superconduct, or don't, got transitions of up to 12 K."}, "notes": ["The mesh of phonons stands for a supercell 12 Å wide. The electrons' smearing of 0.4 eV, with which the phonons were calculated, can hide a weak charge-density wave. For the sums over the Fermi surface, the phonons and their coupling were interpolated onto a much denser mesh.", "Spin–orbit coupling is left out, which may matter with Ir.", "A transition temperature of zero means that none was found down to 0.1 K."], "caution": "Some of these results are doubtful; see the notes after them.", "structure": {"cell": {"a": 3.943, "c": 6.837}, "sites": [["Ti", "2a", 0, 0, 0], ["Ni", "2c", 0, 0.5, 0.25], ["Ir", "2d", 0, 0.5, 0.75], ["Zn", "2b", 0, 0, 0.5]], "relaxed_in": "r²SCAN", "starting_structure": "a calculated one from the Alexandria database"}, "values": {"electron_phonon_coupling_lambda": 0.22, "lambda_by_the_element_that_moves": {"Ti": 0.05, "Ni": 0.05, "Ir": 0.08, "Zn": 0.04}, "three_lowest_branches_share_of_lambda_percent": 43, "most_strongly_coupled_share_of_the_zone_that_gives_half_of_lambda_percent": 31, "superconducting_temperature_K": 0.0, "superconducting_temperature_at_other_mu_star_K": {"0.10": 0, "0.16": 0}, "superconducting_temperature_anisotropic_K": 0.0, "sommerfeld_coefficient_with_phonon_enhancement_mJ_per_K2_per_mol_of_formula_units": 3.8, "states_of_both_spins_at_fermi_level_per_eV_per_atom": 0.33, "plasma_energy_eV": 4.6, "root_mean_square_fermi_speed_1e6_m_per_s": 0.57, "coupling_weighted_logarithmic_mean_phonon_energy_meV": 17, "coupling_weighted_root_mean_square_phonon_energy_meV": 22, "lambda_times_mean_square_phonon_energy_meV2": 100, "phonon_energy_below_which_half_of_lambda_lies_meV": 19, "highest_phonon_energy_meV": 39}, "ground_state": {"method": "r²SCAN", "program": "dft", "energy_above_hull_meV_per_atom": 0, "magnetic_order": "none"}, "notes_on_the_results": {"notes": ["With an eighth of the points on the mesh for the Fermi surface, λ comes out within 1%. The full mesh's density of states is within 3% of the converged one. The phonons' own mesh wasn't refined. The phonons were calculated directly at none of the wavevectors that would double the primitive cell, so an instability there could be missed."]}, "run_times": {"this_property": ["r²SCAN single point (4 atoms, 200 k-points): 5 s on 4 vCPUs (Intel Xeon).", "r²SCAN relaxation (4 atoms, 800 k-points, 4 steps): 12 s on 4 vCPUs (Intel Xeon).", "r²SCAN relaxation (4 atoms, 3,888 k-points, 6 steps): 16 s on 16 vCPUs (Intel Xeon).", "r²SCAN DFPT electron–phonon coupling with its ground state, Boltzmann resistivity and Eliashberg equations (4 atoms, 9×9×9 k-mesh, 3×3×3 q-mesh, 22×22×22 fine k- and q-mesh): 21 min on 16 vCPUs (Intel Xeon).", "Together these used 5.7 vCPU-hours."]}}